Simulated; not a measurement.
{"formula": "Sn3TeSe8", "space_group": "R-3m", "property": "point defect", "of": {"defect": "Se on Sn's site"}, "method": {"name": "r²SCAN+rVV10 supercell at one k-point, searched from several starting structures in PBEsol, corrected for its size, and set against HSE06's band edges", "program": "VASP 6.6.1, with our DFT code for the band edges and the permittivity, and pydefect 0.10.1 for the correction", "known_error": "This sort of defect wasn't checked systematically, but donors' levels deeper than 0.1 eV were 0.4 eV from measured ones on average, and anion vacancies' 0.6 eV; formation energies were 0.5 eV off for Schottky and Frenkel pairs, nearly all in halides, and a like calculation of neutral oxygen vacancies was 0.8 eV off; those tests had no host whose gap r²SCAN closes."}, "notes": ["Only the nearest neighbours are listed, so longer bonds may be left out."], "caution": "Some of these results are doubtful; see the notes after them.", "values": {"host_band_gap_eV": 0.3, "stable_charges": [0], "further_charges_may_be_stable": true, "transition_levels": [], "formation_energy_with_fermi_level_at_valence_band_top_eV": {"0": 0.53}, "formation_energy_with_fermi_level_in_mid_gap_eV": 0.53, "growth_for_these_energies": {"favours_the_defect": "most", "chemical_potentials_from_elements_at_0_K_eV": {"Se": 0.0, "Sn": -1.33}, "in_equilibrium_with": ["the phases into which the crystal would decompose, in its place", "elemental Se", "solid SnSe₂ from the Materials Project"]}, "opposite_growth": {"chemical_potentials_from_elements_at_0_K_eV": {"Se": -0.01, "Sn": -1.31}, "in_equilibrium_with": ["the phases into which the crystal would decompose, in its place", "solid SnSe₂ from the Materials Project", "solid TeSe₂ from the Materials Project", "solid Te₂Se from our own calculations"], "adds_to_formation_energy_eV": 0.02}}, "structure": {"cell": {"a": 7.705, "c": 18.905}, "sites": [["Sn", "9d", 0.5, 0, 0.5], ["Te", "3b", 0, 0, 0.5], ["Se", "6c", 0, 0, 0.2492], ["Se", "18h", 0.1618, 0.8382, 0.0815]], "relaxed_in": "r²SCAN+rVV10", "starting_structure": "a calculated one from the Alexandria database"}, "ground_state": {"method": "r²SCAN+rVV10", "program": "our DFT code", "energy_above_hull_meV_per_atom": 14, "magnetic_order": "none"}, "notes_on_the_results": {"notes": ["Charges from +2 to 0 were calculated, in a supercell of 48 atoms whose images lie 10.9 Å apart. There, at one mean-value k-point, away from Γ, VASP relaxed eleven defect structures with PBEsol, and then, with r²SCAN+rVV10, the best at each charge that the defect held. A relaxation stops, often at its first step in the second functional, once it is predicted to gain under 4 meV more in the first or 8 meV in the second, and that gain is counted. One that runs out of steps may have up to 50 meV left. The size correction (after Kumagai and Oba) uses a static permittivity of 7 to 35 by axis, from our DFT code's perturbation theory with r²SCAN. That functional gives this crystal next to no gap, so the permittivity is a rough one, from a coarse k-mesh that avoids the points of high symmetry. Of two sites it is on the one that is lowest at a charge of +2, by 0.08 eV in PBEsol. Its other charges were started only there, and on another site its levels may differ.", "Aligned by the mean electrostatic potential, HSE06's valence-band top lies 0.13 eV below r²SCAN+rVV10's, and its conduction-band bottom 0.17 eV above r²SCAN+rVV10's, whose gap is 0.01 eV with the supercell's settings. Since its bands meet or nearly do, r²SCAN+rVV10's edges needn't be the same states as HSE06's, so whatever rests on them is rough. Spin–orbit coupling is left out, and may narrow that gap by up to a few tenths of an eV. Unless it is said below, a deep level stays put while those edges move, so its depth changes by that edge's shift.", "The defect is neutral at every Fermi level, with no level in the gap.", "At a charge of 0, it has 6 Se at 2.69 Å, where Sn had 6 Se at 2.72 Å.", "These energies put the crystal 14 meV per atom above its competing phases of other formulas, which is within the functional's error, so it is taken as level with them, which narrows the chemical potentials' range or fixes them.", "No run was made at a negative charge, since the search stops where PBEsol shows no level of the defect's own for more electrons, so such a state isn't ruled out.", "The remaining notes are on the crystal's structure and ground state.", "The crystal's relaxation began in space group C2/m with 12 atoms in the primitive cell, and ended within 0.03 Å of the higher symmetry of space group R-3m.", "The ground state's bands, in r²SCAN+rVV10, touch or overlap only slightly, and that functional can close a real gap."]}, "run_times": {"this_property": ["Our DFT code, r²SCAN single point, 2 runs (12 atoms): 13 s (3×3×3 k-mesh) and 33 s (5×5×5 k-mesh) on 4 vCPUs (Intel Xeon).", "Our DFT code, r²SCAN single point (12 atoms, 300 k-points): 24 s on 16 vCPUs (Intel Xeon).", "Our DFT code, r²SCAN single point with band energies, 3 runs (12 atoms, 5×5×5 k-mesh): from 11 s (bands at 30 k-points) to 26 s (bands at 240 k-points) on 16 vCPUs (Intel Xeon), summing to 50 s.", "Our DFT code, r²SCAN single point with band energies (12 atoms, 4×4×4 k-mesh, bands at 4 k-points): 20 s on 4 vCPUs (Intel Xeon).", "Our DFT code, HSE06 single point with band energies (12 atoms, 48 k-points, bands at 2 k-points): 3.5 min on 16 vCPUs (Intel Xeon).", "Our DFT code, r²SCAN DFPT permittivity and Born charges with their ground state (12 atoms, 3×3×3 k-mesh): 4.4 min on 16 vCPUs (Intel Xeon).", "Our DFT code, r²SCAN DFPT Γ-point phonons with their ground state (12 atoms, 3×3×3 k-mesh): 14 min on 16 vCPUs (Intel Xeon).", "pydefect, finite-size charge corrections, 6 runs: 2 to 4 s each on 4 vCPUs, summing to 15 s.", "Its runs, timed or not, include those on the perfect crystal, and any on an element, but not those behind its hull of competing phases."]}}